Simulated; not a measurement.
{"formula": "Sr2Bi2O2Se3", "space_group": "C2/m", "property": "Seebeck coefficient against doping and temperature", "of": {"carriers": "holes"}, "method": {"name": "Boltzmann equation at a constant relaxation time, on HSE06's bands with spin–orbit coupling, as our own script fitted them to its levels and r²SCAN's", "program": "The DFT code and BoltzTraP2 26.3.1", "known_error": "In our only tests with gaps over 1 eV in r²SCAN, on three oxides and TiCoSb, whose gaps reach 2.2 eV, it fell short of all 14 measured coefficients, typically by a third. Our checks add no k-points between the lines that a note describes, so a value can occasionally be off by several times what they show, above all where many bands cross near an edge, as in a supercell."}, "notes": ["Each mass is that of one parabolic band with as many holes and the same conductivity or Seebeck coefficient.", "The values without an axis are for grains of all orientations side by side. In so low a symmetry the axes are the conductivity's principal ones, which are found anew at each doping and temperature.", "While one sign of carrier conducts, the coefficient depends on how the relaxation time changes with energy, and not on its length. The second set of values has scattering in proportion to the density of states, which in doped crystals missed measurements by more, nearly always falling short, and sometimes had the wrong sign.", "Doping only moves the Fermi level in the static crystal's bands, which is crude at 10²¹ per cm³. Phonon drag and polarons are left out, and whether the crystal can be so doped or so heated isn't calculated.", "The remaining notes are on the crystal's structure and ground state.", "Without spin–orbit coupling, the gap in r²SCAN of a compound of Pb, Bi or Po can be far wider than the real one, as it is in PbTe and Bi₂Te₃.", "With spin–orbit coupling a gap in r²SCAN is usually too narrow, so it needn't be nearer the real one than the gap without."], "values": {"net_doping_per_cm3": [1e+18, 1e+19, 1e+20, 1e+21], "seebeck_coefficient_microvolt_per_K": {"300 K": [419, 230, 106, 34], "600 K": [548, 353, 185, 64], "900 K": [618, 424, 239, 87]}, "seebeck_coefficient_with_scattering_by_density_of_states_microvolt_per_K": {"300 K": [357, 168, 38, 11], "600 K": [453, 258, 97, 25], "900 K": [520, 325, 148, 41]}, "seebeck_coefficient_by_axis_microvolt_per_K": {"best conducting": {"300 K": [413, 224, 100, 33], "600 K": [538, 344, 178, 63], "900 K": [613, 417, 233, 87]}, "second": {"300 K": [434, 246, 116, 35], "600 K": [566, 371, 197, 66], "900 K": [628, 439, 250, 90]}, "third": {"300 K": [413, 226, 104, 34], "600 K": [542, 348, 180, 59], "900 K": [615, 418, 233, 80]}}, "conductivity_over_relaxation_time_1e18_per_ohm_m_s": {"300 K": [0.069, 0.68, 6.5, 54], "600 K": [0.065, 0.65, 6.3, 51], "900 K": [0.061, 0.61, 5.9, 49]}, "conductivity_over_relaxation_time_by_axis_1e18_per_ohm_m_s": {"best conducting": {"300 K": [0.13, 1.2, 11, 83], "600 K": [0.11, 1.1, 10, 80], "900 K": [0.1, 1.0, 9.7, 76]}, "second": {"300 K": [0.057, 0.58, 6.5, 62], "600 K": [0.062, 0.63, 6.5, 60], "900 K": [0.064, 0.63, 6.4, 56]}, "third": {"300 K": [0.022, 0.21, 2.0, 15], "600 K": [0.02, 0.2, 1.9, 14], "900 K": [0.018, 0.18, 1.7, 13]}}, "undoped_seebeck_coefficient_microvolt_per_K": {"600 K": 124, "900 K": 130}, "undoped_seebeck_coefficient_with_scattering_by_density_of_states_microvolt_per_K": {"600 K": 739, "900 K": 450}, "undoped_seebeck_coefficient_by_axis_microvolt_per_K": {"best conducting": {"600 K": -490, "900 K": -288}, "second": {"600 K": 882, "900 K": 674}, "third": {"600 K": 1128, "900 K": 814}}, "undoped_conductivity_over_relaxation_time_1e18_per_ohm_m_s": {"600 K": 4.8e-05, "900 K": 0.005}, "undoped_conductivity_over_relaxation_time_by_axis_1e18_per_ohm_m_s": {"best conducting": {"600 K": 8.2e-05, "900 K": 0.0086}, "second": {"600 K": 5.5e-05, "900 K": 0.0055}, "third": {"600 K": 8.6e-06, "900 K": 0.00089}}, "undoped_carriers_of_each_sign_per_cm3": {"600 K": 420000000000000.0, "900 K": 4.8e+16}, "fermi_level_below_the_valence_band_top_eV": {"300 K": [-0.06, 0.01, 0.12, 0.37], "600 K": [-0.18, -0.06, 0.09, 0.36], "900 K": [-0.34, -0.15, 0.04, 0.35]}, "conductivity_mass_in_electron_masses": {"300 K": [0.41, 0.41, 0.43, 0.53], "600 K": [0.43, 0.43, 0.45, 0.55], "900 K": [0.46, 0.46, 0.48, 0.58]}, "seebeck_mass_in_electron_masses": {"300 K": [0.56, 0.58, 0.83, 1.1], "600 K": [0.76, 0.78, 0.9, 1.1], "900 K": [0.9, 0.91, 0.96, 1.0]}, "highest_power_factor_over_relaxation_time_1e10_W_per_m_K2_s": {"300 K": 8.4, "600 K": 27, "900 K": 45}, "doping_at_that_power_factor_per_cm3": {"300 K": 3e+20, "600 K": 4e+20, "900 K": 4e+20}, "seebeck_coefficient_at_that_power_factor_microvolt_per_K": {"300 K": 71, "600 K": 113, "900 K": 141}, "with_a_coefficient_of_at_least_100_microvolt_per_K": {"highest_power_factor_over_relaxation_time_1e10_W_per_m_K2_s": {"300 K": 7.6}, "doping_at_that_power_factor_per_cm3": {"300 K": 1e+20}, "seebeck_coefficient_at_that_power_factor_microvolt_per_K": {"300 K": 100}}, "gap_of_these_bands_eV": 1.24}, "structure": {"cell": {"a": 13.566, "b": 4.101, "c": 9.581, "beta": 123.17}, "sites": [["Sr", "4i", 0.1069, 0, 0.3977], ["Bi", "4i", 0.3086, 0, 0.8624], ["O", "4i", 0.3126, 0, 0.6479], ["Se", "2a", 0, 0, 0], ["Se", "4i", 0.3714, 0, 0.2858]], "relaxed_in": "r²SCAN", "starting_structure": "a measured one from the Crystallography Open Database"}, "ground_state": {"method": "r²SCAN", "program": "dft", "energy_above_hull_meV_per_atom": 0, "magnetic_order": "none"}, "notes_on_the_results": {"notes": ["The bands are r²SCAN's, corrected by a fit to HSE06's own levels at 41 k-points. Near the edges the fit misses a point that is left out of it by about 2 meV, on average.", "The bands have a gap of 1.24 eV, against a gap of 1.03 eV in r²SCAN with spin–orbit coupling.", "Within 0.3 eV of their top, the valence bands have maxima at the zone-boundary point k = (1, 0, 0) (one valley) and at a point near k = (0, 0.23, 0.5) (2 valleys, 0.11 eV lower). Here k is in the reciprocal axes of the conventional cell. Valleys with a barrier of under 15 meV between them count as one. Where two bands cross, the interpolation can make the crossing look like a valley.", "The sums count the calculated bands' states within 1.2 eV of the band edges, with BoltzTraP2's limit on the Fermi function's argument (fd._FD_XMAX) set to 60. For the second set, our script finds the mean squared velocity at each energy in bins of 0.005 meV, on up to eight randomly shifted k-meshes.", "BoltzTraP2 interpolated the bands from 4,613 k-points that symmetry leaves distinct, and misses further points near the edges by about 1 meV. The crystal's lattice planes lie up to 8.0 Å apart, so each k-point near a band edge was put on a line of 16 across the zone, at right angles to those planes. As a check, the sums were repeated with lines of half as many, and with a Fourier series that is smoother from one line to the next, each time with other random shifts. That changes the given tables of Seebeck coefficients and conductivities by 3% or less, with a coefficient's size taken as at least 86 μV/K and at most 500.", "The undoped values hang on the gap, and the coefficient above all on the assumption that electrons and holes have the same relaxation time. At 600 and 900 K they hold only for a perfect crystal, since a real one's defects can outnumber so few carriers. At 300 K so few carriers cross the gap that they aren't given.", "The highest power factor is sought among the dopings of 10¹⁷ to 10²¹ per cm³ that give the coefficient the carriers' own sign, and leave the Fermi level within 0.5 eV of the gap. At 300 K its coefficient is under 100 μV/K in size, so the carriers' own conduction of heat would leave a poor thermoelectric.", "The remaining notes are on the crystal's structure and ground state.", "The crystal's relaxation began in space group P2_1/c with 18 atoms in the primitive cell, and ended within 0.03 Å of the higher symmetry of space group C2/m."]}, "run_times": {"this_property": ["r²SCAN+SOC single point with band energies, 7 runs (9 atoms, 48 k-points): from 9 s (bands at 11 k-points) to 36 s (bands at 129 k-points) on 16 vCPUs (AMD EPYC), summing to 3.1 min.", "Gaussian-process model of a hybrid's correction to the bands, 3 runs: 1 s each on 4 vCPUs (Intel Xeon), summing to 3 s.", "HSE06+SOC single point with band energies, 2 runs (9 atoms, 24 k-points, light settings): 95 s (bands at 18 k-points) and 99 s (bands at 12 k-points) on 16 vCPUs (AMD EPYC).", "r²SCAN+SOC single point with band energies, 31 runs (9 atoms, 48 k-points): from 28 s to 5.8 min (both of those: bands at 133 k-points) on 16 vCPUs (Intel Xeon), summing to 44 min.", "BoltzTraP2, band interpolation and Boltzmann transport (9 atoms, 4 bands, 4,613 irreducible k-points): 2.8 min on 16 vCPUs (AMD EPYC).", "BoltzTraP2, band interpolation and Boltzmann transport, 2 runs (9 atoms, 4 bands): 50 s (2,313 irreducible k-points) and 2.5 min (4,613 irreducible k-points) on 4 vCPUs (AMD EPYC).", "BoltzTraP2, band interpolation and search for valleys (9 atoms, 4 bands, 500 irreducible k-points): 6 s on 4 vCPUs (AMD EPYC).", "Together these used 14 vCPU-hours."]}}